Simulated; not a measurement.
{"formula": "FrTlBr2", "space_group": "R-3m", "property": "electric field gradients and quadrupole couplings", "method": {"name": "r²SCAN+rVV10", "program": "dft", "known_error": "In our tests on 74 crystals, 83 quadrupole couplings of various elements lay typically 10% from the measured ones, and within 25% four times in five, though small ones can be far off."}, "notes": ["The gradients are for atoms at rest. Vzz is the tensor's principal value of largest size. A coupling is the size of eQVzz/h, for the isotope's tabulated quadrupole moment Q (Stone, IAEA, INDC(NDS)-0833, 2021).", "Spin–orbit coupling is left out, which can move the gradients at and beside Tl. In our tests it moved some heavy elements' by next to nothing, and Bi's in Bi₂Se₃ by over half.", "We haven't compared a gradient at Fr and Tl with measurement, so the known error doesn't cover it.", "The remaining notes are on the crystal's structure and ground state.", "Nearly all the compounds of Fr from which the hull is built are copies of like elements' compounds, so a missing competing phase is likelier than usual.", "Without spin–orbit coupling, the gap in r²SCAN+rVV10 of a halide of Tl or Pb is typically about 10% too narrow.", "With spin–orbit coupling a gap in r²SCAN+rVV10 is usually too narrow, so it needn't be nearer the real one than the gap without."], "values": {"sites": {"Fr": {"Vzz_1e21_V_per_m2": -11.1, "asymmetry": 0.0}, "Tl": {"Vzz_1e21_V_per_m2": 3.16, "asymmetry": 0.0}, "Br": {"Vzz_1e21_V_per_m2": -0.42, "asymmetry": 0.0, "Vzz_axis": "along c", "isotope": "79Br", "quadrupole_coupling_size_MHz": 3.14, "highest_NQR_line_MHz": 1.57}}}, "structure": {"cell": {"a": 4.919, "c": 24.242}, "sites": [["Fr", "3a", 0, 0, 0], ["Tl", "3b", 0, 0, 0.5], ["Br", "6c", 0, 0, 0.2398]], "relaxed_in": "r²SCAN+rVV10", "starting_structure": "a guess, made by putting other elements into another crystal's structure, with its cell estimated from like compounds, by learned potentials and a fit to DFT's volumes"}, "ground_state": {"method": "r²SCAN+rVV10", "program": "dft", "energy_above_hull_meV_per_atom": 56, "magnetic_order": "none"}, "notes_on_the_results": {"notes": ["By Löwdin's projections, Br's p orbital along the axis of Vzz holds 1.87 electrons, and the two across it 1.85 each on average. These counts move charge from anions to cations, so they compare only between sites with like neighbours, and to about 0.03 electron. In our tests an imbalance of under 0.2 electron followed the gradient poorly."]}, "run_times": {"this_property": ["r²SCAN+rVV10 single point with electric field gradients (4 atoms, 256 k-points): 15 s on 4 vCPUs (Intel Xeon).", "r²SCAN+rVV10 single point (4 atoms, 256 k-points): 10 s on 4 vCPUs (AMD EPYC).", "Together these used 1.7 vCPU-minutes."]}}